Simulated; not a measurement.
{"formula": "ScHfAu4", "space_group": "P4/mmm", "property": "Mössbauer parameters", "of": {"nucleus": "197Au"}, "method": {"name": "r²SCAN", "program": "dft", "known_error": "Those of linear gold(I) were 11 to 38% too small, and those of square-planar gold(III) up to 1.9 mm/s off, most of all where the measured one is near zero."}, "notes": ["Spin–orbit coupling is left out, which can move the gradients at and beside Hf and Au. In our tests it moved some heavy elements' by next to nothing, and Bi's in Bi₂Se₃ by over half.", "The line was fitted to shifts from −1.47 to +2.45 mm/s, so one outside that range may be further off."], "structure": {"cell": {"a": 3.551, "c": 8.709}, "sites": [["Sc", "1a", 0, 0, 0], ["Hf", "1d", 0.5, 0.5, 0.5], ["Au", "2g", 0, 0, 0.3348], ["Au", "2h", 0.5, 0.5, 0.165]], "relaxed_in": "r²SCAN", "starting_structure": "a calculated one from the Open Quantum Materials Database"}, "values": {"sites": {"Au1": {"isomer_shift_mm_per_s": null, "quadrupole_splitting_mm_per_s": -0.73, "Vzz_1e21_V_per_m2": -6.88, "asymmetry": 0, "Vzz_axis": "along c (along its bonds to Au and Sc)"}, "Au2": {"isomer_shift_mm_per_s": null, "quadrupole_splitting_mm_per_s": -1.9, "Vzz_1e21_V_per_m2": -18.0, "asymmetry": 0, "Vzz_axis": "along c (along its bonds to Au and Hf)"}}}, "ground_state": {"method": "r²SCAN", "program": "dft", "energy_above_hull_meV_per_atom": 8, "magnetic_order": "none"}, "notes_on_the_results": {"notes": ["The parameters are for atoms at rest. Velocities are for the γ ray of 77.3 keV. The splitting has the sign of eQVzz, for the ground level's tabulated quadrupole moment Q of +547 mb (Stone, IAEA, INDC(NDS)-0833, 2021). A site's number counts its element's sites in the structure's order.", "At Au1 the isomer shift comes out as +4.03 mm/s.", "At Au2 the isomer shift comes out as +3.86 mm/s.", "By Löwdin's projections in the DFT code, Au1's d orbitals hold 9.56 electrons, and dxy + dx²−y² − (dxz + dyz)/2 − dz² is +0.01, with z along the axis of Vzz; Au2's d orbitals hold 9.62 electrons, and dxy + dx²−y² − (dxz + dyz)/2 − dz² is +0.05, with z along the axis of Vzz. These counts move charge from anions to cations, so they compare only between sites with like neighbours, and to about 0.03 electron. A positive imbalance makes Vzz more positive, but uneven p orbitals, which aren't counted, often outweigh it.", "The isomer shift is against a source in Pt, from the density at the nucleus by a straight line that is fitted to the measured shifts of 12 sites. It misses those by nearly a fifth of their range, so the shift isn't given as a value.", "The remaining notes are on the crystal's structure and ground state.", "The crystal lies 8 meV per atom above another structure of this formula, one built by analogy with a form of MgHfAu₄, in space group C2/m."]}, "run_times": {"this_property": ["r²SCAN single point with electric field gradients (6 atoms, 3,584 k-points): 90 s on 4 vCPUs (Intel Xeon).", "r²SCAN single point with electric field gradients on a coarser k-mesh as a check (6 atoms, 1,620 k-points): 50 s on 4 vCPUs (Intel Xeon).", "r²SCAN single point (6 atoms, 784 k-points): 19 s on 4 vCPUs (Intel Xeon).", "Together these used 11 vCPU-minutes."]}}